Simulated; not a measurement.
{"fragment": "Ru(Me-amd)2(CO)2", "formula": "RuC10H18N4O2", "covered_by": "C2H5*, 7 in the cell, or 4.4 a nm²", "abbreviations": {"Me-amd": "N,N'-dimethylacetamidinate, C4H9N2"}, "face": "Ru(0001)", "about": "Part of a network of reactions for the thermal atomic layer deposition of Ru on itself. The slab was cut from the crystal at rev-vdW-DF2's lattice (a = 2.711, c = 4.276 Å), and is 6.4 Å thick, with its lowest 50% of atoms held. In rev-vdW-DF2's tests of this slab with Cl, CO and an adatom, a finer k-mesh than the energies' moved an energy of adsorption by up to 0.01 eV (0.5%), a wider cell (where the site was the same) by 0.01 eV (0.6%), and more held layers by 0.07 eV (3.3%), where the percentages are of those energies' mean size.", "method": "Plane-wave PAW DFT in our DFT code. rev-vdW-DF2 made the structures and vibrations, from starts that learned potentials proposed, and r²SCAN+rVV10, optB88-vdW and RPBE are single points on those structures. optB88-vdW is close kin to rev-vdW-DF2, so their agreement shows little. RPBE has no dispersion, so it binds large fragments too weakly, to the slab and to each other. A star marks what is adsorbed. Energies are electronic, with no zero-point energy unless they say so. PET-MAD ran with D3 dispersion. The slab is Ru100, with its lowest 50 atoms held, in a cell of 1.59 nm² by 30 Å, with a dipole correction. Its k-mesh is 2×2 shifted for structures and 3×3 shifted for energies, which are extrapolated from a Gaussian smearing of 0.2 eV. Each energy had a search for lower electronic states. rev-vdW-DF2's also tested for a magnet, and the other methods have spin only where it found one. In a bond or a structure the slab's atoms are marked (s) and the layer's (l), and z is from the slab's highest atom under the layer alone. Atoms count as bonded within 1.22 times the sum of their covalent radii plus 0.1 Å, and hollows of different stacking aren't told apart. Wavenumbers are with the slab held still, so by the reduced mass the stretch of a bond to one of its atoms is too low, by up to about half where that atom is much the lighter. The layer is held still too, so the stretch of a heavy atom's bond to one of its light atoms can be several times too low. The layer's copies are spectators, and whatever the equation names is added to them. Every structure has that same count, which stay whole on the slab but are arranged anew, and its energy is taken against the layer alone, as its own search arranged it, which needn't be the lowest way. What is added can squeeze the spectators into the rest of a small cell, which can cost more than on a wide face at this coverage. Only a metal atom that is added, bare or in a complex, may bond to spectators, and not if one of its ligands is their like. Any other bond to one counts as another species, and so as another step. Whether such a layer would form, or last at a process's temperature, isn't tested here.", "the_layer_alone_in_rev-vdW-DF2": {"copies_by_their_bonds": {"C to 3 Ru; H to 1 Ru (×2)": 6, "C to 2 Ru; H to 1 Ru": 1}}, "known_errors": ["Against 9 binding energies of H, O and small molecules on Ru, Rh and Ir, derived from measurements, the mean absolute error was 0.33 eV (29% of the mean size) in rev-vdW-DF2, 0.49 (43%) in r²SCAN+rVV10, 0.33 (29%) in optB88-vdW and 0.29 (25%) in RPBE. In rev-vdW-DF2, all of them were too strong. RPBE's error is mostly that of NH₃ and two alkanes, which it binds too weakly or not at all. In rev-vdW-DF2, 7 differences between them of over 0.2 eV (0.61 on average) were 25% off, and 100% had the right sign. So rev-vdW-DF2 missed our pass mark (0.2 eV and 25%, with differences under 50% off and 85% right in sign). Trends between faces are barely tested. No measured case had a halogen, a precursor or a large ligand, or was on Mo or a compound.", "In all 26 whole reactions that were checked against tabulated enthalpies (of metal halides, carbonyls and RuO₄), all four methods put the way from the gaseous precursor to the film too far uphill, by a mean 1.6 to 1.9 eV a molecule (47% to 57% of the mean size). Their spread doesn't show this error, and how it's shared among the steps is unknown.", "That check is of clean faces. Among spectators only two values were checked, water's binding among O on Ru and CO's barrier to burning among O on Rh (with 0.44 of a layer, against the measured 0.5), and the mean absolute error was 0.18 eV (20% of the mean size) in rev-vdW-DF2, 0.33 (37%) in r²SCAN+rVV10, 0.18 (21%) in optB88-vdW and 0.27 (30%) in RPBE. These are too few for a pass.", "A lower arrangement may exist. A fragment that is no step's reactant has seldom had such a start.", "Of 161 random states and tops on covered faces, a search twice as long from another seed found one lower by over 0.1 eV for 29 (18%), by 1.12 eV at most, and only a higher one for 25. It found one for 1 of the 2 that had none.", "In 14 random cases with no spin in the narrower cells, VASP's r²SCAN+rVV10 gave the saddles' heights over their two ends within 0.008 eV of this program's on average (1.0% of their mean size), and 0.04 eV at worst."], "search": "The learned potential PET-MAD relaxed 56 starts, and then 32 changes to the lowest. The starts brought the free molecule down onto the layer or into a hole in it, or took its poses from the clean face, so a lower form may lie behind a barrier. One more had DFT's state on the clean face, held while the spectators settled. Another learned potential relaxed the lowest again. DFT relaxed 7 of the proposed structures.", "reaction": "Ru(Me-amd)2(CO)2(g) → Ru(Me-amd)2(CO)2*", "its_energy_eV": {"covered": {"rev-vdW-DF2": -1.93, "r²SCAN+rVV10": -2.54, "optB88-vdW": -2.2, "RPBE": 2.71, "range": "5.25 eV, 224% of their mean size (0.61 eV without RPBE)", "signs": "differ, but only by RPBE's"}, "clean": {"rev-vdW-DF2": -4.72, "r²SCAN+rVV10": -5.53, "optB88-vdW": -4.61, "RPBE": -0.78}}, "rise_from_the_clean_face_eV": {"rev-vdW-DF2": 2.79, "r²SCAN+rVV10": 2.98, "optB88-vdW": 2.41, "RPBE": 3.49, "range": "1.08 eV, 37% of their mean size (0.57 eV without RPBE)", "signs": "agree"}, "entrance": "PET-MAD pressed the molecule through the layer onto the slab and lifted it off in several ways, and DFT relaxed only the highest point of the lowest one or two, with the height of its centre held and springs that keep its bonds from stretching far, which can raise it. A point whose layer then moved by over 0.8 Å is passed over, so the easiest way in may be lower. It lay 5.4 Å from the slab, and at 0.01 eV against the free molecule in rev-vdW-DF2. So no clear barrier over the gas was seen, but the potential may hide one further in. The layer moved by up to 0.7 Å in that relaxation, so a point further in may lie higher.", "in_rev-vdW-DF2": {"bonded": "Ru to 3 Ru; N to 1 Ru; C to 3 Ru (×2); O to 1 Ru (×2)", "bonded_on_the_clean_face": "Ru to 2 Ru; N to 1 Ru (×3); H to 1 Ru; N to 2 Ru; C to 1 Ru", "bonds_to_the_slab_Å": {"Ru1–Ru(s)": [2.78, 2.83, 2.94], "N27–Ru(s)": [2.24], "C32–Ru(s)": [2.16, 2.17, 2.18], "O33–Ru(s)": [2.16], "C34–Ru(s)": [2.04, 2.18, 2.21], "O35–Ru(s)": [2.14]}, "own_bonds_Å": {"Ru1–N6": 2.1, "C2–N6": 1.45, "N6–C7": 1.33, "C7–C8": 1.5, "Ru1–N12": 2.18, "C7–N12": 1.33, "N12–C13": 1.45, "Ru1–N21": 2.11, "C17–N21": 1.44, "N21–C22": 1.29, "C22–C23": 1.5, "Ru1–N27": 2.23, "C22–N27": 1.42, "N27–C28": 1.48, "Ru1–C32": 2.04, "C32–O33": 1.27, "Ru1–C34": 2.02, "C34–O35": 1.27}, "bader_charge_e": -1.11, "bader_charges_e": {"Ru1": 1.04, "C2": 0.37, "N6": -1.1, "C7": 1.05, "C8": 0.01, "N12": -1.12, "C13": 0.36, "C17": 0.35, "N21": -1.15, "C22": 0.98, "C23": 0.0, "N27": -0.98, "C28": 0.28, "C32": 0.3, "O33": -1.08, "C34": 0.31, "O35": -1.08}, "work_function_eV": {"the_layer_alone": 3.65, "with_it": 3.11}, "wavenumbers_cm-1": "60 69 84 89 96 105 111 119 131 140 149 152 167 180 184 195 201 205 218 228 252 258 266 285 296 307 318 325 336 340 361 367 377 388 393 404 426 492 525 533 545 568 574 591 617 775 783 923 932 987 1003 1004 1047 1074 1076 1080 1085 1088 1103 1108 1127 1140 1175 1241 1335 1340 1344 1350 1354 1381 1381 1391 1392 1411 1412 1415 1421 1421 1430 1431 1439 1446 1451 1457 1509 1548 1633 2843 2886 2907 2927 2939 2944 2960 2967 2975 2989 2993 3001 3004 3028 3032 3049 3051 3062", "to_the_nearest_spectators_Å": ["H24–H(l) 1.76", "H20–H(l) 1.94", "H31–H(l) 1.94"], "structure_Å": "Ru1 0.00 0.00 2.38; C2 -1.55 2.27 4.23; H3 -2.29 2.25 5.04; H4 -1.98 2.83 3.38; H5 -0.67 2.84 4.57; N6 -1.20 0.93 3.82; C7 -1.32 -0.14 4.61; C8 -2.12 -0.17 5.88; H9 -3.20 -0.05 5.66; H10 -1.83 0.66 6.55; H11 -1.97 -1.11 6.42; N12 -0.64 -1.16 4.11; C13 -0.90 -2.54 4.48; H14 -1.87 -2.65 4.98; H15 -0.11 -2.95 5.14; H16 -0.93 -3.17 3.58; C17 1.90 1.42 4.64; H18 2.92 1.36 5.05; H19 1.18 1.15 5.44; H20 1.69 2.46 4.35; N21 1.69 0.54 3.52; C22 2.47 -0.44 3.19; C23 3.75 -0.78 3.88; H24 4.18 -1.71 3.48; H25 3.58 -0.92 4.96; H26 4.49 0.02 3.76; N27 1.85 -1.23 2.20; C28 1.75 -2.61 2.72; H29 1.49 -2.63 3.79; H30 2.68 -3.17 2.56; H31 0.94 -3.13 2.17; C32 -1.69 -0.71 1.49; O33 -2.71 -1.18 2.06; C34 -0.05 1.78 1.43; O35 -0.08 2.92 1.99; Ru(s) -0.26 -1.39 -0.02; Ru(s) -1.61 0.98 0.13; Ru(s) 1.14 0.97 -0.02; Ru(s) 2.41 -1.33 0.03; Ru(s) -3.05 -1.36 -0.06; Ru(s) -0.26 3.39 -0.09; H(l) 4.71 -2.92 2.32; H(l) 1.68 3.86 3.01; H(l) -0.17 -4.71 2.30"}, "notes": ["Ru(Me-amd)2(CO)2* is bound differently on the clean face (Ru to 2 Ru; N to 1 Ru (×3); H to 1 Ru; N to 2 Ru; C to 1 Ru), so the two faces' values are of unlike states."], "run_times": ["a search for a fragment's layers with the learned potential PET-MAD (226 atoms): 10,704 s on 16 vCPUs (Intel Xeon).", "anneals by molecular dynamics, and relaxations with a learned potential, and not DFT (149 atoms): 93 s on one shared H100.", "relaxations with a learned potential, and not DFT, 2 runs (149 to 184 atoms): 4 to 5 s each on one shared H100.", "rev-vdW-DF2 relaxation of a slab in our DFT code, 12 runs (149 to 184 atoms): 205 to 3,095 s each on 16 vCPUs (AMD EPYC, Intel Xeon).", "rev-vdW-DF2 single point on a slab in our DFT code, with a search for lower electronic states, 3 runs (149 atoms): 72 to 1,358 s each on 16 vCPUs (AMD EPYC, Intel Xeon).", "a search for a fragment's poses with the learned potential PET-MAD (135 atoms): 962 s on 16 vCPUs (AMD EPYC).", "a search for a fragment's poses among spectators with the learned potential PET-MAD (184 atoms): 3,617 s on 16 vCPUs (Intel Xeon).", "a search for spectators' places around a held fragment with the learned potential PET-MAD (184 atoms): 460 s on 16 vCPUs (AMD EPYC).", "a run of our DFT code that needed more memory, 4 runs (149 to 184 atoms): 302 to 755 s each on 16 vCPUs (AMD EPYC, Intel Xeon).", "rev-vdW-DF2 single point on a slab in our DFT code, with a search for lower electronic states, 4 runs (149 to 184 atoms): 544 to 719 s each on 32 vCPUs (AMD EPYC, Intel Xeon).", "r²SCAN+rVV10 single point on a slab in our DFT code, with a search for lower electronic states, 4 runs (149 to 184 atoms): 448 to 963 s each on 16 vCPUs (AMD EPYC, Intel Xeon).", "optB88-vdW single point on a slab in our DFT code, with a search for lower electronic states, 4 runs (149 to 184 atoms): 148 to 194 s each on 16 vCPUs (AMD EPYC, Intel Xeon).", "RPBE single point on a slab in our DFT code, with a search for lower electronic states, 4 runs (149 to 184 atoms): 128 to 295 s each on 16 vCPUs (AMD EPYC, Intel Xeon).", "rev-vdW-DF2 force constants of an adsorbate by finite differences in our DFT code, 6 runs (184 atoms): 1,330 to 4,810 s each on 16 vCPUs (AMD EPYC, Intel Xeon).", "rev-vdW-DF2 relaxation with a molecule's height held in our DFT code, with the learned potential PET-MAD choosing the steps, 2 runs (184 atoms): 2,416 to 2,437 s each on 16 vCPUs (Intel Xeon)."]}